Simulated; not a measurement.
{"formula": "NiCoSe4", "space_group": "P2/m", "property": "optical response and colour of a metal", "method": {"name": "r²SCAN+rVV10", "program": "dft", "known_error": "In our tests on 21 metals, its reflectance near 633 nm missed the measured one by 4 percentage points in the median, but by 19 to 28 in copper, TiN and AuAl₂, and in an earlier test by 38 in VN."}, "notes": ["The spectrum is that of independent particles, without local fields or spin–orbit coupling. The free electrons' damping isn't calculated, but taken as 0.1 eV. The transitions between bands are smeared by 0.1 eV, and their lifetimes, which would smooth peaks and dips, are left out.", "A reflectance is a flat surface's at normal incidence, and the colour is that of its mirror reflection in daylight. They and ε are means over polarisations. The film is free-standing and has that mean ε, and the sunlight is AM1.5G. The sphere is far smaller than the wavelength, and a value for a range is a mean over photon energy.", "Local fields would change ε most for light polarised perpendicular to its layers.", "The lowest plasmon is taken as the first energy at which ε₁ rises through zero with an ε₂ under 2, or under 5 if that zero is sharp. The strongest peak of energy loss can lie far higher. Over 8 eV ε₁ often grazes zero, so the plasmon can be many eV wide, and another zero could have counted. Its energy hasn't been tested against measurement."], "values": {"unscreened_plasma_energy_of_free_electrons_eV": 3.76, "least_unscreened_plasma_energy_over_polarisations_eV": 2.81, "polarisation_of_plasmon_and_onset": "in the direction in which the crystal conducts best", "lowest_plasmon_eV": 21.37, "interband_onset_eV": null, "reflectance_percent": {"450 nm": 52, "550 nm": 56, "633 nm": 55, "650 nm": 55}, "permittivity_at_633_nm": {"ε1": -0.43, "ε2": 22}, "interband_ε2": {"0.5 eV": 30, "0.75 eV": 27, "1 eV": 28, "1.25 eV": 30, "1.5 eV": 24, "2 eV": 22, "3 eV": 12, "5 eV": 5.9}, "plasmonic_quality_−ε1/ε2_at_633_nm": 0.02, "colour_CIELAB": {"L*": 79, "a*": -1, "b*": 3, "C*": 3}, "sunlight_absorbed_by_an_opaque_piece_percent": 44, "daylight_through_a_10_nm_film_percent": 23, "width_of_hyperbolic_range_eV": 0.0, "absorption_of_a_small_sphere_in_water_um2_per_um3": {"400 to 700 nm": 16, "700 to 1350 nm": 5.0}, "mean_interband_ε2_from_800_to_2500_nm": 28}, "structure": {"cell": {"a": 4.989, "b": 3.527, "c": 6.094, "beta": 91.57}, "sites": [["Ni", "1a", 0, 0, 0], ["Co", "1f", 0, 0.5, 0.5], ["Se", "2m", 0.2474, 0, 0.3461], ["Se", "2n", 0.2384, 0.5, 0.837]], "relaxed_in": "r²SCAN+rVV10", "starting_structure": "a calculated one from the Alexandria database"}, "ground_state": {"method": "r²SCAN+rVV10", "program": "dft", "energy_above_hull_meV_per_atom": 10, "magnetic_order": "none"}, "notes_on_the_results": {"notes": ["The free electrons' plasma energy is 3.76 eV (4.3 at 19° from c, 3.9 along b and 2.8 at 17° from a). The plasmon is given for light polarised in the direction in which the crystal conducts best. That polarisation's ε₁ first rises through zero at 5.74 eV, but with an ε₂ of 2.6 that is too damped to count as a plasmon. With such a loss a zero counts only if its width is under a fifth of its energy, and this one's width is 1.60 eV. The lowest zero that is sharp, or has little loss, is the plasmon at 21.37 eV.", "For light polarised in the direction in which the crystal conducts best, the ε₂ of the transitions between bands is already over 1 at 0.3 eV, the lowest energy that is looked at, so no onset is given. A clear window, in which it stays under 1 just above the plasmon, is looked for only where the plasmon lies under 5 eV.", "At 633 nm, by axis, ε is −3.7 + 25i at 7° from c, 0.25 + 23i along b and 2.2 + 19i nearly perpendicular to the bc plane. Depending on the polarisation, the reflectance runs from 51 to 60%, a contrast of 9 points.", "The absorption of a small sphere of it in water has no strong, clear peak between 0.5 and 5 eV, but rises to 78 μm² per μm³ by 5 eV. The sphere's plasmon needs ε₁ near −3.5 and a small ε₂.", "From 0.56 eV to 2.68 eV, ε₁ is negative for one polarisation and positive for another, and that is the widest of several such stretches. But to count as hyperbolic it has to be larger in size than ε₂ in both, and no such range is 0.05 eV wide. Within that stretch it comes nearest at 0.64 eV, where ε is −22 + 46i at 14° from c and 8.1 + 17i at 13° from a."]}, "run_times": {"this_property": ["r²SCAN+rVV10 single point with independent-particle optics (6 atoms, 540 k-points, 270-point k-mesh for the optics, 92 bands, k·p interpolation between the k-points): 86 s on 4 vCPUs (AMD EPYC)."]}}